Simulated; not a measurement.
{"formula": "CdGa4As4S", "space_group": "R3m", "property": "point defect", "of": {"defect": "Si on Ga's site", "site": ["Ga", "3a", 0, 0, 0.4016]}, "method": {"name": "DD-RSH-CAM supercell at one k-point, with the atoms held where r²SCAN left them after a search in PBEsol, and corrected for its size", "program": "VASP 6.6.1, with our DFT code for the band gap and the permittivities, and pydefect 0.10.1 for the correction", "known_error": "Seventeen donors' levels were 0.19 eV from measured ones on average, but the six deeper than 0.1 eV were 0.4 off and the worst 1.7."}, "notes": ["Only the nearest neighbours are listed, so longer bonds may be left out.", "A shallow level's depth isn't the hybrid's own, since the model takes its mass and permittivity from the study in r²SCAN."], "caution": "Some of these results are doubtful; see the notes after them.", "structure": {"cell": {"a": 4.02, "c": 49.762}, "sites": [["Cd", "3a", 0, 0, 0], ["Ga", "3a", 0, 0, 0.1997], ["Ga", "3a", 0, 0, 0.4016], ["Ga", "3a", 0, 0, 0.5984], ["Ga", "3a", 0, 0, 0.8006], ["As", "3a", 0, 0, 0.0521], ["As", "3a", 0, 0, 0.2492], ["As", "3a", 0, 0, 0.4512], ["As", "3a", 0, 0, 0.8502], ["S", "3a", 0, 0, 0.6447]], "relaxed_in": "r²SCAN", "starting_structure": "a calculated one from the Materials Project"}, "values": {"host_band_gap_eV": 1.42, "stable_charges": [1, 0], "transition_levels": [{"charges": "+1/0", "above_valence_band_eV": 1.42, "below_conduction_band_eV": 0.0, "kind": "shallow donor"}]}, "ground_state": {"method": "r²SCAN", "program": "our DFT code", "energy_above_hull_meV_per_atom": 7, "magnetic_order": "none"}, "notes_on_the_results": {"notes": ["Charges from +1 to −1 were calculated, in a supercell of 70 atoms whose images lie 10.6 Å apart. There, at one mean-value k-point, away from Γ, VASP relaxed eleven defect structures with PBEsol, and then, with r²SCAN, the best at each charge that the defect held. A relaxation stops, often at its first step in the second functional, once it is predicted to gain under 4 meV more in the first or 8 meV in the second, and that gain is counted. One that runs out of steps may have up to 50 meV left. The size correction (after Kumagai and Oba) uses a static permittivity of 12.7 to 13.0 by axis. Of three sites it is on the one that is lowest at a charge of +1, by 0.30 and 0.35 eV in PBEsol. Its other charges were started only there, and on another site its levels may differ. Of the four sites that Ga has, only three were calculated.", "VASP then ran DD-RSH-CAM on two of the defect's structures and on the perfect cell, with the atoms held. Those are the states that were stable in r²SCAN or might become so, and the hybrid hasn't tested any other charge. The valence-band top is the perfect cell's highest level, moved by r²SCAN's step from its k-point to the true top, and the gap of 1.4 eV is DD-RSH-CAM's by our DFT code. DD-RSH-CAM's share of exact exchange falls from 100% at short range to 10% at long range, which is the inverse of the crystal's electronic permittivity, and is half way between at 0.4 Å.", "As the Fermi level rises through the gap, the defect's charge goes from +1 to 0. (+1/0) is shallow: no deeper state of its electron was found, and a hydrogen-like model with a calculated band mass of 0.08 free-electron masses binds it by under 0.01 eV. No negative state was found to be stable in the gap.", "Counting from the valence-band top, the study from r²SCAN's energies, in HSE06's gap of 1.2 eV, has (+1/0) shallow, under 0.01 eV from the conduction-band bottom by a hydrogen-like model.", "At a charge of +1, it has 4 As at 2.39 Å, where Ga had 4 As at 2.46 Å.", "In DD-RSH-CAM some of the charge is in a band at a charge of 0, so that state is left out.", "At a charge of −1 the extra electrons spread widely from each of the search's usual starting structures that settled in PBEsol, whose conduction band lies too low. So four distorted starting structures were relaxed again at a k-point where that band lies 0.49 eV higher. The lowest structure that kept those electrons localised was relaxed in r²SCAN at the usual k-point, and kept them there too.", "These further numbers aren't settled. A state at a charge of 0 isn't counted, since some of the charge is in a band. If it is counted, then by DD-RSH-CAM's own states, at +1 and 0, (+1/0) lies 0.44 eV inside the conduction band. The energy of so spread an electron depends on the cell. At its one k-point, the perfect crystal's lowest empty level lies 0.83 eV above the conduction-band bottom, and the electron gains up to 0.15 eV by exchange with itself.", "The remaining notes are on the crystal's structure and ground state.", "At its size, the gap in r²SCAN is typically 20 to 40% too narrow, by our tests, and can be under half the real one."]}, "run_times": {"this_property": ["Our DFT code, r²SCAN DFPT permittivity and Born charges with their ground state (10 atoms, 121 k-points, 484-point k-mesh for the density and further k-points of its own for the field's response): 2.8 min on 16 vCPUs (AMD EPYC).", "Our DFT code, RPA@r²SCAN dielectric matrix at one q-point with its ground state (10 atoms, 4 k-points, 968 empty bands, 150 eV screening cutoff): 18 s on 16 vCPUs (AMD EPYC).", "Our DFT code, DD-RSH-CAM single point (10 atoms, 100 k-points): 74 min on 16 vCPUs (AMD EPYC).", "Our DFT code, r²SCAN single point (10 atoms, 49 k-points): 11 s on 4 vCPUs (AMD EPYC).", "Our DFT code, HSE06 single point (10 atoms, 100 k-points): 47 min on 16 vCPUs (AMD EPYC).", "Our DFT code, r²SCAN single point with band energies (10 atoms, 100 k-points, bands at 4 k-points): 13 s on 4 vCPUs (AMD EPYC).", "Our DFT code, r²SCAN DFPT Γ-point phonons, permittivity and Born charges with their ground state (10 atoms, 121 k-points, 484-point k-mesh for the density and further k-points of its own for the field's response): 3.7 min on 16 vCPUs (AMD EPYC).", "pydefect, finite-size charge corrections, 12 runs: 2 to 3 s each on 4 vCPUs, summing to 31 s.", "Its runs, timed or not, include those on the perfect crystal, and the semilocal search for the defect's structures."]}}